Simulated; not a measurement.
{"formula": "CrVO4", "space_group": "Imma", "property": "electric field gradients and quadrupole couplings", "method": {"name": "r²SCAN+U (U = 1 eV on Cr and 1 eV on V)", "program": "dft", "known_error": "In our tests on 74 crystals, none a known magnet or with a U, 83 quadrupole couplings lay typically 10% from the measured ones, but small ones can be far off, and in four salts with nearly degenerate d orbitals Fe's Mössbauer splittings were mostly 1.6 to 3 times too large."}, "notes": ["The gradients are for atoms at rest. Vzz is the tensor's principal value of largest size. A coupling is the size of eQVzz/h, for the isotope's tabulated quadrupole moment Q (Stone, IAEA, INDC(NDS)-0833, 2021). A site's number counts its element's sites in the structure's order.", "The gradients are those of the magnetic state, whose order, uneven filling of the orbitals or slight distortion can give a site a gradient or an asymmetry that the structure's symmetry forbids. Where it makes a site's atoms differ, the largest is given. An NQR line leaves out the hyperfine field of that order, which would split it.", "The remaining notes are on the crystal's structure and ground state.", "In our tests on oxides, the gap in r²SCAN with a U missed measured ones by 0.5 eV on average, and was about as often too wide as too narrow.", "r²SCAN+U can choose the wrong magnetic order, or give one to a crystal that really has none."], "caution": "The crystal's structure or ground state is in some doubt; see the notes after the results.", "values": {"sites": {"Cr": {"Vzz_1e21_V_per_m2": 2.92, "asymmetry": 0.53, "isotope": "53Cr", "quadrupole_coupling_size_MHz": 10.6, "highest_NQR_line_MHz": 5.53}, "V": {"Vzz_1e21_V_per_m2": -8.88, "asymmetry": 0.32, "Vzz_axis": "along a", "isotope": "51V", "quadrupole_coupling_size_MHz": 11.2, "highest_NQR_line_MHz": 2.37}, "O1": {"Vzz_1e21_V_per_m2": -3.42, "asymmetry": 0.75, "isotope": "17O", "quadrupole_coupling_size_MHz": 2.12, "highest_NQR_line_MHz": 0.584}, "O2": {"Vzz_1e21_V_per_m2": -5.81, "asymmetry": 0.52, "isotope": "17O", "quadrupole_coupling_size_MHz": 3.6, "highest_NQR_line_MHz": 1.03}}}, "structure": {"cell": {"a": 6.103, "b": 5.983, "c": 6.648}, "sites": [["Cr", "4a", 0, 0, 0], ["V", "4e", 0, 0.25, 0.4523], ["O", "8h", 0, 0.0253, 0.299], ["O", "8i", 0.2088, 0.25, 0.9813]], "relaxed_in": "r²SCAN+U (U = 1 eV on Cr and 1 eV on V)", "starting_structure": "a calculated one from the Materials Project"}, "ground_state": {"method": "r²SCAN+U", "program": "dft", "energy_above_hull_meV_per_atom": 41, "magnetic_order": "antiferromagnetic"}, "notes_on_the_results": {"notes": ["By Löwdin's projections, V's d orbitals hold 3.18 electrons, and dxy + dx²−y² − (dxz + dyz)/2 − dz² is −0.11, with z along the axis of Vzz. These counts move charge from anions to cations, so they compare only between sites with like neighbours, and to about 0.03 electron. A positive imbalance makes Vzz more positive, but uneven p orbitals, which aren't counted, often outweigh it.", "The remaining notes are on the crystal's structure and ground state.", "The crystal's relaxation moved far from the starting structure.", "The crystal lies 41 meV per atom above another structure of this formula, a measured one (COD 1537316) in space group Cmcm."]}, "run_times": {"this_property": ["r²SCAN+U single point with electric field gradients (24 atoms, 144 k-points, spin-polarised): 47 s on 16 vCPUs (Intel Xeon).", "r²SCAN+U single point (24 atoms, 144 k-points, spin-polarised): 63 s on 16 vCPUs (Intel Xeon).", "Together these used 29 vCPU-minutes."]}}